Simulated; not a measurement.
{"formula": "Au7Ga3Sn", "space_group": "C2/m", "property": "orbital make-up of the electronic states", "method": {"name": "r²SCAN, with Löwdin's projections of the states", "program": "our DFT code", "known_error": "In our tests on 61 crystals, our DFT code and VASP agreed within 0.05 eV on a centre and 1 point on a share nine times in ten, but another choice of orbitals often changes a share by 10 to 60% of itself, and typically moves a centre by 0.1 eV, or by 0.3 for an early metal's d and 0.7 for a metal's p."}, "notes": ["Our DFT code projects the states on free atoms' orbitals, made orthogonal by Löwdin's method, and our own script averages over energy, so counts and shares are approximate.", "A shell's centre is the mean energy of the middle 80% of its filled states, over all its element's atoms, and its marks are the means around their 10% and 90% points. Its count includes its share of the bonds, so a formally empty shell has one too.", "Energies are from the Fermi level, and states are counted down to −12 eV, or −17 for Ga 4s, Ga 4p, Sn 5s and Sn 5p. A shell may have gaps between its marks, so its centre is a mean and needn't be a level. Weight in a distant band can pull a mark far out, and the centre too.", "Densities of states are of both spins, and are converged to about 5%, except beside narrow peaks and in dips. Those at the Fermi level are averaged over about 0.1 eV, so beside a steep edge they take in its tail.", "The rest of the states lies in shells that aren't named, such as most elements' outer s, or in no orbital, as between the atoms. Most metals' empty p shells aren't projected on, so their neighbours' counts and shares take in part of that weight.", "These states are calculated without spin–orbit coupling, which would split Au 5d and Sn 5p."], "structure": {"cell": {"a": 8.821, "b": 8.11, "c": 6.064, "beta": 101.94}, "sites": [["Au", "2a", 0, 0, 0], ["Au", "4i", 0.2891, 0, 0.7822], ["Au", "8j", 0.2235, 0.3286, 0.7227], ["Ga", "2d", 0, 0.5, 0.5], ["Ga", "4g", 0, 0.3108, 0], ["Sn", "2c", 0, 0, 0.5]], "relaxed_in": "r²SCAN", "starting_structure": "a calculated one from the Alexandria database"}, "values": {"filled_shells": {"Au 5d": {"electrons_per_atom": 9.6, "centre_eV": -4.69, "lower_mark_eV": -6.4, "upper_mark_eV": -3.1}, "Ga 4s": {"electrons_per_atom": 1.4, "centre_eV": -6.46, "lower_mark_eV": -9.5, "upper_mark_eV": -1.4}, "Ga 4p": {"electrons_per_atom": 2.2, "centre_eV": -4.09, "lower_mark_eV": -7.9, "upper_mark_eV": -0.7}, "Sn 5s": {"electrons_per_atom": 1.8, "centre_eV": -6.85, "lower_mark_eV": -9.4, "upper_mark_eV": -1.9}, "Sn 5p": {"electrons_per_atom": 2.5, "centre_eV": -3.47, "lower_mark_eV": -6.8, "upper_mark_eV": -0.4}}, "states_at_the_fermi_level_per_eV_per_atom": 0.3, "mean_states_per_eV_per_atom_in_ranges_from_the_fermi_level": {"−1.5 to 0 eV": 0.32, "−0.3 to 0 eV": 0.31, "0 to 0.3 eV": 0.29, "0 to 1.5 eV": 0.32}, "shares_at_the_fermi_level_percent": {"Ga 4p": 31, "Au 5d": 18, "Sn 5p": 17, "Ga 4s": 7, "Sn 5s": 2, "the rest": 25}, "states_at_the_fermi_level_per_eV_per_atom_of_its_element": {"Au 5d": 0.083, "Ga 4s": 0.073, "Ga 4p": 0.34, "Sn 5s": 0.068, "Sn 5p": 0.57}}, "ground_state": {"method": "r²SCAN", "program": "our DFT code", "energy_above_hull_meV_per_atom": 109, "magnetic_order": "none"}, "notes_on_the_results": {"notes": ["Within 1.5 eV of the Fermi level the density of states, per eV and atom and averaged over about 0.1 eV, is highest (0.43) at −1.45 eV. Within 1.5 eV of the Fermi level it is lowest (0.27) at −0.75 eV."]}, "run_times": {"this_property": ["Our DFT code, r²SCAN single point with density of states (11 atoms, 6×6×6 k-mesh, 11×11×11 k-mesh for the density of states): 97 s on 16 vCPUs (Intel Xeon)."]}}